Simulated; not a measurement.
{"material": "amorphous SiO₂/largely crystalline HfO₂ with an oxide layer of 75% V and 25% Sr", "family": "dipole layers between amorphous silica and largely crystalline hafnia", "design": {"dopant": "V", "codopant": "Sr", "share": 25}, "added_cations_1e14_per_cm2": {"Sr": 1.81, "V": 5.44}, "method": "Learned potentials made this structure. NEP89 quenched the two films, and PET-MAD relaxed them, and then, with every mass set to 25 u, melted the middle of the stack at 5000 K, held it at 3200 K for 4.5 ps, cooled it to 1400 K in 9 ps and then to 100 K, and relaxed it. r²SCAN at 500 eV (PAW, Γ point, dipole correction) then relaxed it for up to 12 steps, towards 0.12 eV/Å. Atoms tagged 0 stayed where the potentials put them, and those tagged 2 moved as one body. The undoped stacks' and crystalline oxides' values were calculated beforehand in the DFT code, with the same PAW files. A threshold shift is the vacuum step of a blank, which is the same stack with a layer of HfO₂, less this stack's.", "check_against_measurements": "This method missed its check: for six elements, differences between mean shifts were 0.32 V off, where 0.25 was allowed and predicting no change gives 0.44. That supports a large change's direction, and not its size. The other quantities are unchecked. Measured with Sr alone, in other stacks: the most negative of five caps of unknown dose (Kirsch et al., Applied Physics Letters, 2008), whose shifts were 0.25 to 0.6 V in size (Sivasubramani et al., VLSI Symposium 2007). No measured shift was compared for V.", "limits": "There is no silicon channel, gate metal or fixed charge, and the layer was put at the interface by hand. The potentials have no explicit long-range electrostatics. PET-MAD's energies favour large dipoles more than r²SCAN's do, so it probably exaggerates differences between layers. The slab's free faces can set its gap. The melt's height is fixed by an assumed volume for each oxide, which the added thickness mostly repeats.", "note": "This is one small glass. Its step scatters from glass to glass by 0.6 to 1.2 V, depending on the layer, so only the mean of many is a prediction. A state's shares are as the DFT code divides it among the atoms, and another division would give other shares.", "zero_of_the_shifts": "The blank only adds HfO₂ to HfO₂, which should shift nothing, yet its vacuum step lies 0.26 ± 0.05 V from that of the stack with no layer, for an unknown cause. So the zero of these shifts is unsure by about that much, and those from the blank were mostly more negative than the measured ones.", "threshold_shift_of_all_cells_V": {"mean": -0.378, "standard_error": 0.071, "cells": 126, "mean_from_the_stack_with_no_layer": -0.111}, "r2SCAN": {"vacuum_step_hafnia_less_silica_eV": -0.38, "slab_gap_eV": 1.385, "highest_filled_state_shares": {"O": 0.95, "Si": 0.0, "Hf": 0.05, "V": 0.0, "Sr": 0.0}, "lowest_empty_state_shares": {"O": 0.23, "Si": 0.01, "Hf": 0.0, "V": 0.76, "Sr": 0.0}, "threshold_shift_V": -1.191, "largest_force_left_eV_per_angstrom": 0.129, "dopants": {"Sr": {"effective_coordination_number": 5.57, "oxygen_bond_angstrom": 2.566, "share_of_its_oxygens_on_Si": 0.08, "share_of_its_oxygens_on_Hf": 0.58}, "V": {"effective_coordination_number": 3.86, "oxygen_bond_angstrom": 1.721, "share_of_its_oxygens_on_Si": 0.38, "share_of_its_oxygens_on_Hf": 0.14}}, "Si_O_Si_bridges": 44, "oxygens_on_one_Si": 8, "O_O_bonds": 0}, "structure_from_the_learned_potentials": {"cell_angstrom": [10.5, 10.5, 30.0], "elements": "O Si Si O O Si Si O O Si O O O O O O Si Si O O O O O Si O O O O O Si O O Si Si Si O O O O O Si O Si O O Si O Si O O O O O O Si Si Si O Si O Si O O O O O Si Si Si O O O O O O O Hf O O Hf Hf O Hf O Hf O O Hf O O O Hf O O Hf O Hf O O Hf O O O O Hf O O O Hf Hf O O O Hf O Hf O Hf O O O Hf O Hf O Hf O O O Hf O O Hf O O Hf O Hf O O O Hf O O V V V O O O O O Sr O O V O O Sr V O O O O O O O O V", "tags": "0111011010010010000011001111000001011000110100110100011000110100110110001221211212112121121222211112112222122112222121112112211212111221221121221111111111111111111111111", "positions_angstrom": [[3.617, 1.126, 7.512], [1.524, 1.365, 10.908], [8.105, 0.496, 14.526], [8.111, 1.069, 10.389], [2.63, 7.328, 5.686], [5.194, 7.851, 12.975], [2.858, 9.28, 11.881], [6.095, 4.151, 5.922], [6.719, 8.028, 13.552], [1.507, 3.139, 6.308], [9.418, 0.23, 6.139], [1.307, 7.801, 9.834], [2.141, 4.634, 6.069], [0.182, 6.115, 6.131], [6.186, 2.9, 10.27], [10.441, 2.784, 5.976], [6.279, 2.517, 6.113], [1.749, 6.162, 6.462], [7.219, 9.412, 6.991], [8.988, 1.961, 8.062], [1.603, 8.382, 12.381], [8.774, 3.453, 10.909], [2.459, 2.173, 5.412], [8.832, 9.543, 7.092], [4.656, 2.544, 14.06], [3.562, 8.883, 10.392], [1.178, 6.467, 13.885], [2.355, 6.476, 16.391], [9.32, 8.074, 6.696], [2.61, 7.685, 8.781], [4.846, 8.746, 6.452], [6.202, 2.205, 7.712], [6.778, 5.261, 6.913], [8.136, 8.762, 13.841], [9.443, 6.507, 7.067], [0.249, 0.978, 9.996], [6.686, 1.244, 14.857], [1.699, 2.822, 7.903], [9.465, 6.393, 8.699], [7.808, 2.2, 5.661], [0.33, 7.438, 12.786], [5.434, 7.313, 11.431], [3.26, 8.761, 6.229], [0.601, 5.069, 10.252], [5.09, 1.649, 5.396], [9.194, 1.832, 6.437], [2.806, 1.709, 10.0], [6.285, 2.624, 14.013], [9.324, 9.931, 8.591], [10.06, 7.032, 11.405], [3.969, 6.852, 9.095], [2.619, 8.9, 7.707], [6.53, 4.688, 8.413], [2.168, 0.235, 11.866], [7.514, 2.43, 11.056], [3.077, 2.262, 8.539], [6.088, 8.315, 7.358], [6.265, 6.781, 6.868], [0.141, 6.625, 9.903], [1.42, 0.897, 19.062], [3.602, 1.123, 5.881], [6.993, 2.354, 12.585], [8.343, 5.433, 6.568], [1.749, 6.509, 8.069], [8.174, 10.223, 13.066], [9.541, 7.965, 13.674], [5.746, 3.326, 8.79], [9.294, 0.894, 9.28], [4.855, 7.846, 10.035], [5.972, 8.356, 8.991], [3.092, 10.142, 5.379], [4.138, 3.494, 8.639], [6.622, 7.923, 18.982], [0.281, 7.895, 22.598], [0.33, 9.646, 24.553], [3.838, 7.872, 18.962], [1.696, 9.645, 23.078], [1.434, 6.136, 20.947], [4.13, 2.638, 20.718], [6.945, 2.638, 23.096], [0.008, 7.861, 20.458], [5.533, 0.893, 22.608], [7.961, 2.668, 19.206], [1.415, 9.585, 20.913], [9.536, 4.389, 24.188], [1.345, 7.788, 18.947], [8.388, 9.642, 24.618], [0.024, 4.415, 20.435], [6.863, 3.944, 14.729], [8.056, 4.388, 22.81], [1.644, 3.006, 14.581], [6.944, 6.139, 23.096], [3.131, 9.643, 24.612], [8.39, 6.142, 24.618], [1.695, 2.644, 23.075], [6.695, 9.655, 20.954], [5.257, 7.895, 20.473], [6.617, 4.395, 19.09], [1.336, 4.536, 18.873], [6.948, 9.64, 23.092], [2.649, 8.473, 14.824], [4.156, 9.67, 20.693], [5.574, 2.638, 24.568], [5.529, 4.388, 22.61], [1.694, 6.145, 23.078], [2.811, 7.895, 22.794], [9.394, 9.592, 20.742], [8.059, 7.89, 22.805], [9.535, 7.891, 24.188], [5.236, 4.392, 20.497], [6.659, 6.176, 20.942], [5.53, 7.884, 22.609], [8.389, 2.638, 24.621], [9.537, 0.891, 24.187], [5.575, 6.136, 24.569], [2.672, 9.633, 19.262], [0.279, 4.393, 22.596], [5.29, 0.899, 20.469], [6.535, 0.709, 18.839], [9.126, 4.428, 18.904], [0.332, 2.644, 24.554], [2.682, 2.677, 19.257], [3.885, 0.959, 18.918], [4.278, 4.392, 24.19], [5.574, 9.64, 24.559], [2.711, 6.157, 19.333], [9.37, 6.146, 20.687], [2.813, 0.892, 22.792], [6.694, 2.545, 20.884], [4.278, 7.891, 24.19], [4.138, 6.149, 20.788], [0.409, 2.171, 16.928], [10.495, 0.88, 20.448], [2.809, 4.397, 22.794], [0.331, 6.142, 24.554], [7.94, 9.587, 19.339], [0.284, 0.898, 22.596], [4.279, 0.891, 24.189], [9.437, 2.655, 20.664], [1.459, 2.732, 20.89], [8.062, 0.89, 22.801], [7.84, 6.121, 19.243], [3.132, 2.643, 24.605], [3.132, 6.145, 24.609], [1.727, 9.487, 15.9], [0.382, 2.005, 15.368], [2.71, 6.661, 14.799], [3.492, 2.672, 16.617], [7.667, 2.861, 17.123], [0.419, 8.684, 16.404], [9.271, 1.569, 14.706], [4.332, 6.852, 13.882], [5.08, 0.728, 16.86], [9.109, 7.855, 18.835], [1.03, 2.635, 11.782], [7.992, 4.218, 16.151], [4.233, 9.192, 12.788], [3.821, 4.421, 18.963], [10.4, 6.288, 16.997], [10.388, 3.962, 11.44], [10.152, 4.656, 12.83], [9.588, 4.179, 15.689], [7.86, 5.725, 16.978], [1.208, 0.459, 15.068], [3.479, 4.864, 14.939], [8.088, 9.542, 15.331], [9.028, 0.835, 18.965], [2.85, 9.848, 17.136], [3.314, 3.237, 15.058]]}, "structure_after_r2SCAN": {"cell_angstrom": [10.5, 10.5, 30.0], "elements": "O Si Si O O Si Si O O Si O O O O O O Si Si O O O O O Si O O O O O Si O O Si Si Si O O O O O Si O Si O O Si O Si O O O O O O Si Si Si O Si O Si O O O O O Si Si Si O O O O O O O Hf O O Hf Hf O Hf O Hf O O Hf O O O Hf O O Hf O Hf O O Hf O O O O Hf O O O Hf Hf O O O Hf O Hf O Hf O O O Hf O Hf O Hf O O O Hf O O Hf O O Hf O Hf O O O Hf O O V V V O O O O O Sr O O V O O Sr V O O O O O O O O V", "tags": "0111011010010010000011001111000001011000110100110100011000110100110110001221211212112121121222211112112222122112222121112112211212111221221121221111111111111111111111111", "positions_angstrom": [[3.617, 1.126, 7.512], [1.523, 1.387, 10.9], [8.209, 0.564, 14.714], [8.122, 1.044, 10.372], [2.63, 7.328, 5.686], [5.234, 7.981, 12.964], [2.861, 9.323, 11.85], [6.095, 4.151, 5.922], [6.78, 8.251, 13.405], [1.507, 3.139, 6.308], [9.418, 0.23, 6.139], [1.292, 7.832, 9.802], [2.141, 4.634, 6.069], [0.182, 6.115, 6.131], [6.217, 2.897, 10.264], [10.441, 2.784, 5.976], [6.279, 2.517, 6.113], [1.749, 6.162, 6.462], [7.219, 9.412, 6.991], [8.988, 1.961, 8.062], [1.64, 8.369, 12.3], [8.853, 3.45, 10.728], [2.459, 2.173, 5.412], [8.832, 9.543, 7.092], [4.833, 2.738, 13.674], [3.552, 8.901, 10.355], [1.164, 6.502, 13.838], [2.446, 6.503, 16.299], [9.32, 8.074, 6.696], [2.61, 7.685, 8.781], [4.846, 8.746, 6.452], [6.202, 2.205, 7.712], [6.778, 5.261, 6.913], [8.203, 8.897, 13.839], [9.443, 6.507, 7.067], [0.262, 0.987, 9.979], [6.726, 1.295, 14.817], [1.699, 2.822, 7.903], [9.465, 6.393, 8.699], [7.808, 2.2, 5.661], [0.344, 7.483, 12.768], [5.386, 7.339, 11.446], [3.26, 8.761, 6.229], [0.637, 5.124, 10.259], [5.09, 1.649, 5.396], [9.194, 1.832, 6.437], [2.815, 1.702, 9.995], [6.433, 2.664, 13.921], [9.324, 9.931, 8.591], [10.049, 7.078, 11.394], [3.969, 6.852, 9.095], [2.619, 8.9, 7.707], [6.53, 4.688, 8.413], [2.138, 0.259, 11.869], [7.589, 2.449, 10.991], [3.077, 2.262, 8.539], [6.088, 8.315, 7.358], [6.265, 6.781, 6.868], [0.132, 6.66, 9.902], [1.366, 0.772, 19.112], [3.602, 1.123, 5.881], [7.244, 2.413, 12.554], [8.343, 5.433, 6.568], [1.749, 6.509, 8.069], [8.422, 10.404, 13.206], [9.566, 8.038, 13.656], [5.746, 3.326, 8.79], [9.309, 0.893, 9.273], [4.845, 7.86, 10.034], [5.972, 8.356, 8.991], [3.092, 10.142, 5.379], [4.138, 3.494, 8.639], [6.589, 7.81, 19.0], [0.218, 7.791, 22.617], [0.266, 9.542, 24.571], [3.798, 7.764, 18.993], [1.632, 9.54, 23.096], [1.376, 6.057, 20.974], [4.05, 2.538, 20.753], [6.881, 2.534, 23.115], [-0.026, 7.762, 20.475], [5.47, 0.788, 22.626], [7.915, 2.568, 19.259], [1.359, 9.449, 20.911], [9.473, 4.285, 24.207], [1.298, 7.658, 18.924], [8.325, 9.538, 24.637], [-0.038, 4.318, 20.478], [7.067, 3.93, 14.708], [7.992, 4.284, 22.828], [1.724, 2.952, 14.493], [6.881, 6.035, 23.115], [3.068, 9.538, 24.631], [8.327, 6.038, 24.637], [1.632, 2.54, 23.094], [6.634, 9.559, 20.952], [5.217, 7.8, 20.489], [6.57, 4.299, 19.083], [1.287, 4.462, 18.937], [6.884, 9.536, 23.11], [2.525, 8.575, 14.73], [4.1, 9.598, 20.67], [5.511, 2.534, 24.587], [5.465, 4.283, 22.628], [1.631, 6.04, 23.096], [2.747, 7.791, 22.812], [9.33, 9.482, 20.751], [7.996, 7.786, 22.823], [9.471, 7.787, 24.206], [5.185, 4.279, 20.509], [6.608, 6.067, 20.95], [5.467, 7.779, 22.628], [8.326, 2.534, 24.64], [9.473, 0.787, 24.206], [5.512, 6.032, 24.587], [2.626, 9.534, 19.261], [0.216, 4.289, 22.615], [5.22, 0.821, 20.476], [6.494, 0.634, 18.845], [9.076, 4.311, 18.959], [0.268, 2.54, 24.572], [2.584, 2.587, 19.301], [3.837, 0.928, 18.879], [4.214, 4.288, 24.209], [5.51, 9.536, 24.578], [2.683, 6.046, 19.392], [9.311, 6.058, 20.719], [2.749, 0.788, 22.81], [6.621, 2.456, 20.894], [4.214, 7.787, 24.209], [4.1, 6.039, 20.817], [1.045, 2.433, 17.082], [10.431, 0.768, 20.481], [2.745, 4.292, 22.813], [0.267, 6.038, 24.573], [7.893, 9.49, 19.355], [0.22, 0.794, 22.615], [4.216, 0.787, 24.207], [9.364, 2.544, 20.707], [1.372, 2.627, 20.914], [7.998, 0.786, 22.82], [7.81, 6.013, 19.289], [3.069, 2.539, 24.623], [3.068, 6.041, 24.628], [1.655, 9.582, 15.91], [0.497, 2.31, 15.594], [2.731, 6.8, 14.726], [3.888, 2.812, 16.209], [7.709, 2.806, 17.133], [0.33, 8.786, 16.412], [9.339, 1.544, 15.209], [4.456, 7.062, 14.017], [5.073, 0.692, 16.86], [9.08, 7.744, 18.834], [1.044, 2.678, 11.748], [8.17, 4.079, 16.147], [4.248, 9.294, 12.731], [3.771, 4.303, 18.974], [10.458, 6.427, 17.035], [10.399, 3.99, 11.398], [10.063, 4.657, 12.783], [9.865, 3.978, 15.768], [8.001, 5.576, 16.911], [1.214, 0.594, 15.23], [3.404, 4.953, 14.554], [8.027, 9.543, 15.38], [8.992, 0.743, 18.976], [2.831, 9.773, 17.143], [3.463, 3.32, 14.711]]}, "run_times": ["melt and quench of 2 cells with the learned potential PET-MAD, 64 runs (169 atoms): 2,301 to 7,429 s each on 4 vCPUs (AMD EPYC, Intel Xeon).", "r²SCAN relaxation, 128 runs (169 atoms): 111 to 795 s each on 16 vCPUs (AMD EPYC, Intel Xeon).", "HSE06 single point, 4 runs (169 atoms): 723 to 1,147 s each on 16 vCPUs (AMD EPYC, Intel Xeon)."]}